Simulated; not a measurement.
{"material": "amorphous Al₀.₈La₀.₂O₁.₅ on monolayer WSe₂", "family": "amorphous insulators on monolayer channels", "design": {"channel": "WSe2", "host": "Al", "guest": "La", "share": 0.2, "nitrogen": 0}, "what": "one periodic stack of amorphous Al₀.₈La₀.₂O₁.₅ and monolayer WSe₂, with two interfaces", "formula": "Al43La11W12H8O85Se24", "method": "A stack is periodic, with one perfect trigonal prismatic sheet of 12 formula units between the two faces of a film of the insulator. The film was melted and quenched alone by the learned potential PET-MAD, with every mass set to 25 u, and four hydrogens on each face, which extra anions balance (two H₂O in an oxide). Restraints kept it within 21 Å, the anions apart, and each hydrogen on an anion near its face. That potential, with D3's dispersion, laid the sheet on the film and set the stack's height. Then r²SCAN+rVV10 relaxed its atoms for up to about eight steps at Γ, and r²SCAN at one other k-point lined up the sheet and the film's middle by the potentials at their atoms. The insulator's edges are medians over 6 cells of the glass alone, which PET-MAD quenched and r²SCAN relaxed. They are from PBE0 with 1/ε∞ of exact exchange, in one snapshot of PET-MAD's zero-point and 300 K vibrations. The sheet is cut from the 2H crystal, as r²SCAN+rVV10 relaxes that. Its edges are the free sheet's in HSE06, each moved as spin–orbit coupling moves r²SCAN's. The code is our DFT code, but for the crystal, the spin–orbit shifts and the glass's ε∞, which are VASP's.", "check_against_measurements": {"summary": "This method failed its check, against 20 barriers for holes by photoemission on MoS₂ and WS₂ of one or more layers. A change of insulator was 1.31 eV off (root mean square), where 0.5 was allowed and predicting no change gives 1.28. The values were 1.0 eV off, and the worst, one each of TiO₂ and ZnO, 2.5 eV. Three changes of channel on silica were 0.95 eV off, against 0.57. Six conduction edges by internal photoemission were from 0.4 eV too low to 1.4 eV too high. These figures are from before hydrogen was tethered to the anions in the melt. The channel's gap, which the barrier for electrons subtracts, is unchecked, as are the density, the permittivity and the bonds.", "properties": {}}, "caveats": ["The barriers rest on the dipoles of the film's faces, which the potential and the assumed amount of hydrogen set, and the standard errors leave that out. The potential feels no long-range field, and nothing keeps a film unpolarised. So a stack's barriers are for the film's middle, between faces whose own can differ by 2 eV. An insulator that is grown on a sheet may meet it quite differently, and its screening of the sheet's gap isn't included.", "A stack has a gap if r²SCAN gives it over 0.3 eV at its one k-point. The others are averaged in, and the mean is unsound if they are the majority.", "By our own rule, a cell is partly crystallised if its cations' strongest Bragg peak is over half a perfect crystal's. Glassy ones have 0.15 to 0.4 of it, and some lie between.", "The hybrid's gaps of these glasses can miss those of real films by about 2 eV either way. Silica's is 9.9 eV against a measured 8.9 (Afanas'ev and Stesmans, 2000).", "The quick quench leaves defects in some films, such as molecules of water, or silicon with under four anions."], "this_stack": {"electron_barrier_ev": 1.983, "hole_barrier_ev": 2.978, "r2scan_gap_at_one_k_point_ev": 2.264}, "mean_of_all_stacks": {"electron_barrier_ev": 1.882, "hole_barrier_ev": 3.079, "percent_with_a_gap": 100.0}, "partly_crystallised": false, "strongest_bragg_peak_of_the_cations": 0.192, "closest_pair_across_without_hydrogen": {"atoms": "Se–O", "angstrom": 2.82}, "hydrogens_on_no_anion": 0, "oxygens_with_two_or_more_hydrogens": 0, "quench_ps": 14.4, "structure_from_learned_potential": {"lattice_angstrom": [[11.424, 0.0, 0.0], [-5.712, 9.894, 0.0], [0.0, 0.0, 24.835]], "sites_fractional": [["W", 0.1618, 0.6539, 0.066], ["Se", 0.8281, 0.3216, 0.0001], ["Se", 0.8276, 0.3207, 0.1341], ["W", 0.3283, 0.9891, 0.0659], ["Se", 0.9943, 0.6537, 0.9995], ["Se", 0.9968, 0.6553, 0.132], ["W", 0.1611, 0.155, 0.0666], ["Se", 0.8264, 0.8197, 0.0003], ["Se", 0.8299, 0.8215, 0.1327], ["W", 0.3268, 0.4872, 0.0685], ["Se", 0.9942, 0.1545, 0.9999], ["Se", 0.9946, 0.1545, 0.1338], ["W", 0.495, 0.8199, 0.0674], ["Se", 0.1615, 0.4868, 0.9999], ["Se", 0.1596, 0.4883, 0.1345], ["W", 0.4945, 0.3211, 0.0674], ["Se", 0.1616, 0.9887, 0.999], ["Se", 0.1616, 0.9887, 0.1328], ["W", 0.6596, 0.6532, 0.0678], ["Se", 0.3287, 0.3226, 0.0006], ["Se", 0.3271, 0.3196, 0.1345], ["W", 0.8284, 0.9885, 0.0668], ["Se", 0.4919, 0.6514, 0.0018], ["Se", 0.4944, 0.6545, 0.1352], ["W", 0.6616, 0.1551, 0.0668], ["Se", 0.3294, 0.8212, 0.9996], ["Se", 0.3282, 0.8215, 0.1324], ["W", 0.8276, 0.487, 0.067], ["Se", 0.4958, 0.156, 0.9995], ["Se", 0.494, 0.1536, 0.1336], ["W", 0.9962, 0.8222, 0.0659], ["Se", 0.661, 0.4883, 0.0005], ["Se", 0.6614, 0.4871, 0.1348], ["W", 0.9942, 0.321, 0.0671], ["Se", 0.6604, 0.9863, 0.0005], ["Se", 0.6618, 0.9885, 0.1337], ["Al", 0.4419, 0.8994, 0.8031], ["O", 0.1873, 0.8139, 0.3489], ["O", 0.2249, 0.0624, 0.5067], ["O", 0.6272, 0.2235, 0.4897], ["O", 0.6974, 0.0297, 0.4509], ["Al", 0.7903, 0.176, 0.8221], ["Al", 0.6322, 0.0799, 0.6315], ["La", 0.9446, 0.2143, 0.5988], ["Al", 0.9, 0.4775, 0.8059], ["Al", 0.4589, 0.1183, 0.8285], ["Al", 0.2758, 0.3646, 0.5521], ["O", 0.5006, 0.0804, 0.3977], ["O", 0.2752, 0.7741, 0.779], ["Al", 0.4573, 0.6458, 0.681], ["O", 0.5922, 0.8041, 0.3463], ["O", 0.7871, 0.2592, 0.3838], ["O", 0.0927, 0.1277, 0.7519], ["Al", 0.705, 0.8829, 0.76], ["O", 0.6133, 0.7872, 0.7018], ["O", 0.8352, 0.6997, 0.5115], ["La", 0.2612, 0.9236, 0.4309], ["O", 0.0771, 0.0475, 0.6448], ["O", 0.5214, 0.5275, 0.8184], ["O", 0.9327, 0.778, 0.7166], ["O", 0.2785, 0.3425, 0.3109], ["Al", 0.8955, 0.4376, 0.3962], ["O", 0.2542, 0.6742, 0.5737], ["O", 0.9201, 0.0611, 0.5298], ["La", 0.6948, 0.494, 0.2918], ["O", 0.7909, 0.7943, 0.6092], ["O", 0.8933, 0.2746, 0.4991], ["O", 0.4912, 0.2807, 0.8318], ["O", 0.5035, 0.7888, 0.5167], ["O", 0.178, 0.3286, 0.8739], ["O", 0.3769, 0.5064, 0.511], ["O", 0.0285, 0.7915, 0.8184], ["Al", 0.8735, 0.1211, 0.4742], ["O", 0.7463, 0.0217, 0.6372], ["O", 0.6132, 0.4884, 0.6259], ["O", 0.3178, 0.0407, 0.6339], ["Al", 0.7369, 0.9196, 0.307], ["O", 0.2864, 0.6211, 0.6893], ["O", 0.2006, 0.2857, 0.4893], ["Al", 0.169, 0.7551, 0.5474], ["Al", 0.6878, 0.7426, 0.3852], ["O", 0.3197, 0.9616, 0.8446], ["Al", 0.5196, 0.1772, 0.3397], ["O", 0.4136, 0.7972, 0.416], ["O", 0.8788, 0.5207, 0.3406], ["La", 0.0729, 0.6129, 0.2932], ["Al", 0.6702, 0.2858, 0.725], ["O", 0.7505, 0.7784, 0.7988], ["O", 0.6128, 0.7385, 0.9007], ["Al", 0.8783, 0.7318, 0.7843], ["La", 0.9871, 0.9066, 0.5522], ["Al", 0.5894, 0.698, 0.8337], ["Al", 0.2005, 0.5503, 0.625], ["O", 0.0346, 0.5004, 0.6387], ["O", 0.7591, 0.302, 0.7892], ["La", 0.6111, 0.6383, 0.5402], ["O", 0.5691, 0.1536, 0.6792], ["O", 0.7918, 0.1475, 0.8913], ["O", 0.983, 0.1234, 0.4218], ["O", 0.8441, 0.4771, 0.5508], ["Al", 0.2946, 0.929, 0.2995], ["La", 0.2508, 0.5889, 0.4597], ["O", 0.6863, 0.5944, 0.3765], ["Al", 0.6541, 0.154, 0.4316], ["Al", 0.3764, 0.5142, 0.3283], ["Al", 0.3803, 0.0708, 0.7023], ["O", 0.5941, 0.3877, 0.7362], ["O", 0.3638, 0.2326, 0.6957], ["La", 0.4251, 0.1122, 0.5516], ["Al", 0.9419, 0.1402, 0.7459], ["Al", 0.2654, 0.1943, 0.3381], ["O", 0.2884, 0.2215, 0.4095], ["O", 0.9605, 0.2598, 0.6955], ["O", 0.222, 0.4896, 0.7917], ["O", 0.8064, 0.0912, 0.309], ["Al", 0.5054, 0.4047, 0.679], ["Al", 0.0413, 0.9675, 0.7125], ["O", 0.3115, 0.6254, 0.3192], ["O", 0.533, 0.4302, 0.4696], ["O", 0.5379, 0.8113, 0.8011], ["Al", 0.1555, 0.1274, 0.459], ["O", 0.6596, 0.769, 0.4502], ["O", 0.1936, 0.8472, 0.2434], ["Al", 0.3683, 0.3892, 0.45], ["O", 0.5203, 0.564, 0.2867], ["O", 0.7925, 0.5518, 0.8059], ["Al", 0.7559, 0.8815, 0.6572], ["Al", 0.1902, 0.8739, 0.795], ["O", 0.9933, 0.4681, 0.8584], ["O", 0.3278, 0.2673, 0.5875], ["Al", 0.2066, 0.6093, 0.7532], ["Al", 0.4352, 0.7935, 0.577], ["O", 0.8994, 0.6424, 0.2494], ["O", 0.4712, 0.6788, 0.6123], ["Al", 0.9585, 0.411, 0.6962], ["O", 0.0907, 0.091, 0.3299], ["O", 0.208, 0.9721, 0.7353], ["Al", 0.6469, 0.4555, 0.4188], ["O", 0.9508, 0.358, 0.2889], ["O", 0.8086, 0.4807, 0.4442], ["Al", 0.6097, 0.4424, 0.8044], ["La", 0.2945, 0.3276, 0.7803], ["O", 0.7602, 0.0538, 0.7724], ["O", 0.1819, 0.4004, 0.5968], ["O", 0.4881, 0.953, 0.602], ["Al", 0.2516, 0.1508, 0.6393], ["O", 0.5765, 0.0591, 0.8467], ["La", 0.8549, 0.5979, 0.6363], ["O", 0.8043, 0.3995, 0.6872], ["Al", 0.8997, 0.5943, 0.4984], ["O", 0.4637, 0.0501, 0.7631], ["Al", 0.0881, 0.3952, 0.8391], ["O", 0.0536, 0.7621, 0.5894], ["O", 0.6995, 0.8232, 0.2492], ["O", 0.5679, 0.338, 0.3662], ["Al", 0.5693, 0.8547, 0.4549], ["O", 0.0242, 0.5285, 0.751], ["O", 0.9688, 0.2493, 0.8047], ["O", 0.3141, 0.8876, 0.5168], ["O", 0.426, 0.4897, 0.7052], ["O", 0.358, 0.4966, 0.4007], ["O", 0.347, 0.1041, 0.3158], ["O", 0.8329, 0.874, 0.3524], ["O", 0.063, 0.4705, 0.3998], ["O", 0.732, 0.2149, 0.5888], ["O", 0.0658, 0.9545, 0.4303], ["O", 0.6433, 0.2372, 0.2882], ["O", 0.8668, 0.9618, 0.7145], ["O", 0.0793, 0.672, 0.4869], ["Al", 0.9836, 0.9901, 0.3805], ["O", 0.4427, 0.9236, 0.3045], ["La", 0.0573, 0.288, 0.3454], ["Al", 0.786, 0.2322, 0.3079], ["Al", 0.7736, 0.3099, 0.5298], ["Al", 0.4298, 0.7912, 0.3432], ["H", 0.2379, 0.8588, 0.2092], ["H", 0.7521, 0.8514, 0.2167], ["H", 0.5634, 0.6536, 0.27], ["H", 0.9327, 0.7188, 0.2257], ["H", 0.6059, 0.0539, 0.883], ["H", 0.2321, 0.3653, 0.906], ["H", 0.8769, 0.1751, 0.9089], ["H", 0.6609, 0.8334, 0.909]]}, "structure_after_r2scan": {"lattice_angstrom": [[11.424, 0.0, 0.0], [-5.712, 9.894, 0.0], [0.0, 0.0, 24.835]], "sites_fractional": [["W", 0.1444, 0.6218, 0.0618], ["Se", 0.8107, 0.2899, 0.9958], ["Se", 0.8104, 0.2889, 0.1308], ["W", 0.3108, 0.9555, 0.0619], ["Se", 0.9772, 0.6212, 0.9945], ["Se", 0.9801, 0.6226, 0.1289], ["W", 0.1441, 0.1219, 0.0626], ["Se", 0.81, 0.7874, 0.9955], ["Se", 0.8121, 0.7881, 0.1291], ["W", 0.3102, 0.4543, 0.0642], ["Se", 0.9774, 0.1221, 0.9958], ["Se", 0.9772, 0.1216, 0.1301], ["W", 0.4779, 0.7873, 0.0629], ["Se", 0.1442, 0.4542, 0.996], ["Se", 0.1428, 0.4557, 0.1305], ["W", 0.4776, 0.2884, 0.0632], ["Se", 0.1443, 0.9558, 0.9945], ["Se", 0.1438, 0.9555, 0.1291], ["W", 0.6428, 0.6211, 0.0631], ["Se", 0.3115, 0.2892, 0.9961], ["Se", 0.3104, 0.2869, 0.1308], ["W", 0.8106, 0.9552, 0.0627], ["Se", 0.4746, 0.6183, 0.9964], ["Se", 0.4775, 0.6217, 0.1312], ["W", 0.6445, 0.1228, 0.0631], ["Se", 0.3122, 0.7886, 0.9948], ["Se", 0.3111, 0.788, 0.1288], ["W", 0.8115, 0.4557, 0.063], ["Se", 0.4783, 0.1229, 0.9952], ["Se", 0.4766, 0.1209, 0.1301], ["W", 0.9786, 0.7885, 0.0619], ["Se", 0.6442, 0.4553, 0.9958], ["Se", 0.6444, 0.4551, 0.1306], ["W", 0.9763, 0.2884, 0.0632], ["Se", 0.6431, 0.9554, 0.9962], ["Se", 0.644, 0.9555, 0.1301], ["Al", 0.4423, 0.9062, 0.804], ["O", 0.1978, 0.8241, 0.349], ["O", 0.227, 0.0696, 0.5088], ["O", 0.6315, 0.2314, 0.4918], ["O", 0.7037, 0.0401, 0.4523], ["Al", 0.7878, 0.1776, 0.8235], ["Al", 0.6358, 0.0871, 0.6333], ["La", 0.9483, 0.2213, 0.5998], ["Al", 0.9005, 0.4826, 0.8075], ["Al", 0.4624, 0.1259, 0.8306], ["Al", 0.2802, 0.3738, 0.5531], ["O", 0.5063, 0.0911, 0.3991], ["O", 0.276, 0.7814, 0.7794], ["Al", 0.46, 0.6532, 0.6822], ["O", 0.5981, 0.8113, 0.346], ["O", 0.7921, 0.2691, 0.3853], ["O", 0.0945, 0.1361, 0.7532], ["Al", 0.7062, 0.8899, 0.7612], ["O", 0.6162, 0.7939, 0.703], ["O", 0.8405, 0.7086, 0.5125], ["La", 0.2664, 0.9349, 0.4312], ["O", 0.0802, 0.0561, 0.646], ["O", 0.5236, 0.5354, 0.8213], ["O", 0.9362, 0.7862, 0.719], ["O", 0.2862, 0.3517, 0.312], ["Al", 0.9015, 0.4474, 0.3976], ["O", 0.259, 0.6821, 0.5747], ["O", 0.931, 0.072, 0.5295], ["La", 0.703, 0.5034, 0.2929], ["O", 0.796, 0.8012, 0.6111], ["O", 0.8978, 0.2826, 0.5014], ["O", 0.492, 0.2875, 0.8341], ["O", 0.5114, 0.7998, 0.5182], ["O", 0.1769, 0.3303, 0.8736], ["O", 0.3813, 0.5158, 0.5122], ["O", 0.0309, 0.8039, 0.8211], ["Al", 0.8797, 0.1311, 0.4749], ["O", 0.7494, 0.0276, 0.6378], ["O", 0.6169, 0.4974, 0.6279], ["O", 0.32, 0.0487, 0.6356], ["Al", 0.7435, 0.9286, 0.3071], ["O", 0.2885, 0.6283, 0.6903], ["O", 0.2064, 0.2947, 0.4903], ["Al", 0.1738, 0.7622, 0.548], ["Al", 0.694, 0.7522, 0.3858], ["O", 0.3254, 0.9658, 0.8458], ["Al", 0.5266, 0.1876, 0.3408], ["O", 0.4212, 0.8076, 0.4167], ["O", 0.8869, 0.5327, 0.3425], ["La", 0.0802, 0.6226, 0.2948], ["Al", 0.6715, 0.2932, 0.727], ["O", 0.7515, 0.786, 0.8008], ["O", 0.6112, 0.7562, 0.9019], ["Al", 0.8804, 0.7401, 0.7868], ["La", 0.9933, 0.9145, 0.554], ["Al", 0.5898, 0.7064, 0.8354], ["Al", 0.2025, 0.5577, 0.626], ["O", 0.0364, 0.507, 0.6396], ["O", 0.7589, 0.3075, 0.7914], ["La", 0.6161, 0.6479, 0.5408], ["O", 0.5719, 0.1614, 0.6805], ["O", 0.7982, 0.1334, 0.8906], ["O", 0.9877, 0.1331, 0.4221], ["O", 0.8462, 0.4851, 0.5522], ["Al", 0.3046, 0.9393, 0.2994], ["La", 0.2568, 0.5991, 0.4603], ["O", 0.6919, 0.6036, 0.3775], ["Al", 0.6595, 0.164, 0.4332], ["Al", 0.3839, 0.5239, 0.3291], ["Al", 0.3826, 0.0787, 0.7038], ["O", 0.5952, 0.3952, 0.7387], ["O", 0.3667, 0.2406, 0.6971], ["La", 0.4286, 0.1189, 0.5532], ["Al", 0.9423, 0.1472, 0.7467], ["Al", 0.2724, 0.2031, 0.3391], ["O", 0.293, 0.2291, 0.4108], ["O", 0.9622, 0.2672, 0.6962], ["O", 0.2224, 0.4967, 0.793], ["O", 0.8132, 0.1004, 0.3102], ["Al", 0.5086, 0.4131, 0.6808], ["Al", 0.0441, 0.9757, 0.7143], ["O", 0.3181, 0.6346, 0.3199], ["O", 0.5375, 0.4394, 0.4706], ["O", 0.5384, 0.8192, 0.8018], ["Al", 0.1591, 0.1357, 0.4606], ["O", 0.6644, 0.7784, 0.4506], ["O", 0.2043, 0.8549, 0.2435], ["Al", 0.3725, 0.3973, 0.4511], ["O", 0.5264, 0.5714, 0.2866], ["O", 0.7948, 0.5592, 0.8079], ["Al", 0.7592, 0.888, 0.6587], ["Al", 0.1918, 0.8807, 0.7968], ["O", 0.9928, 0.4721, 0.86], ["O", 0.3325, 0.2766, 0.5887], ["Al", 0.2079, 0.6163, 0.7542], ["Al", 0.4401, 0.8013, 0.5783], ["O", 0.9051, 0.6429, 0.2467], ["O", 0.4754, 0.6866, 0.6136], ["Al", 0.9596, 0.4183, 0.6972], ["O", 0.0982, 0.1, 0.3307], ["O", 0.2111, 0.9809, 0.7374], ["Al", 0.6511, 0.4648, 0.4198], ["O", 0.9582, 0.3686, 0.291], ["O", 0.8124, 0.4891, 0.445], ["Al", 0.6113, 0.4498, 0.8071], ["La", 0.2958, 0.3348, 0.7812], ["O", 0.7595, 0.0608, 0.7717], ["O", 0.1854, 0.4084, 0.598], ["O", 0.4907, 0.9601, 0.6039], ["Al", 0.2549, 0.1597, 0.6404], ["O", 0.5831, 0.07, 0.8486], ["La", 0.8584, 0.6073, 0.6378], ["O", 0.8057, 0.4082, 0.6895], ["Al", 0.9033, 0.6018, 0.4995], ["O", 0.4674, 0.0592, 0.7646], ["Al", 0.0875, 0.3998, 0.8399], ["O", 0.0596, 0.7696, 0.5904], ["O", 0.7104, 0.8346, 0.2487], ["O", 0.5725, 0.3477, 0.3671], ["Al", 0.5758, 0.8651, 0.4562], ["O", 0.0253, 0.5353, 0.7523], ["O", 0.9674, 0.255, 0.8053], ["O", 0.318, 0.8949, 0.517], ["O", 0.4282, 0.4973, 0.7069], ["O", 0.3624, 0.5044, 0.4014], ["O", 0.3544, 0.1136, 0.3164], ["O", 0.8387, 0.8825, 0.3527], ["O", 0.0689, 0.4798, 0.4014], ["O", 0.7358, 0.2231, 0.5911], ["O", 0.0709, 0.9645, 0.431], ["O", 0.6512, 0.2483, 0.2897], ["O", 0.8691, 0.9689, 0.716], ["O", 0.0827, 0.6775, 0.4881], ["Al", 0.9891, 0.9998, 0.3807], ["O", 0.4524, 0.9344, 0.3052], ["La", 0.0664, 0.2986, 0.3464], ["Al", 0.793, 0.2415, 0.3093], ["Al", 0.7776, 0.3178, 0.5319], ["Al", 0.4366, 0.8008, 0.3438], ["H", 0.2444, 0.8693, 0.2083], ["H", 0.759, 0.8684, 0.2156], ["H", 0.5692, 0.6606, 0.2698], ["H", 0.9381, 0.7234, 0.2253], ["H", 0.6043, 0.0557, 0.8851], ["H", 0.2367, 0.3732, 0.9034], ["H", 0.8865, 0.1535, 0.9022], ["H", 0.669, 0.8526, 0.9052]]}, "definitions": "The barrier for holes is the channel's valence edge less the insulator's, and that for electrons is the insulator's conduction edge less the channel's. By our own rule, the glass's valence edge passes over one filled level for every 20 anions, which in oxides usually puts it 0.2 to 0.7 eV under the highest, and with nitrogen can put it further. Its conduction edge passes over up to as many empty levels that are spread over fewer than ten atoms.", "run_times": ["r²SCAN and HSE06 on the channel in our DFT code, 2 runs (3 to 12 atoms): 24 to 45 s each on 16 vCPUs (AMD EPYC, Intel Xeon).", "melt, quench and vibrations of the glass with PET-MAD, 6 runs (115 atoms): 1,783 to 2,730 s each on 4 vCPUs (AMD EPYC).", "r²SCAN relaxation of the glass in our DFT code, 6 runs (115 atoms): 101 to 402 s each on 16 vCPUs (AMD EPYC, Intel Xeon).", "levels of the glass in our DFT code, once with HSE06 and twice with dielectric-dependent PBE0, 6 runs (115 atoms): 206 to 384 s each on 16 vCPUs (AMD EPYC, Intel Xeon).", "melt and quench of the film with PET-MAD, 16 runs (147 atoms): 1,744 to 4,597 s each on 4 vCPUs (AMD EPYC).", "relaxation of the sheet on the film with PET-MAD and D3, 16 runs (183 atoms): 332 to 1,284 s each on 4 vCPUs (AMD EPYC, Intel Xeon).", "r²SCAN+rVV10 relaxation of the stack in our DFT code, 16 runs (183 atoms): 75 to 188 s each on 16 vCPUs (AMD EPYC, Intel Xeon)."]}